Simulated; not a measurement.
{"formula": "BiAsO3", "space_group": "P2_1/c", "property": "Bader charges", "method": {"name": "r²SCAN+rVV10, with Bader's analysis of the density", "program": "our DFT code", "known_error": "In our tests on over 100 crystals, our DFT code's and VASP's mean charges of an element differed by 0.01 e in the median, and by about 0.3 e at most, in perchlorates, where our DFT code's match a calculation with all the electrons."}, "notes": ["A Bader charge is not an oxidation state: in a salt it's usually smaller, and in an alloy it also counts how the atoms share the space.", "Our own script averages the atoms' charges, and gives any maximum of the density on a bond between two like atoms of a non-metal or metalloid to those atoms.", "The values leave out spin–orbit coupling.", "The remaining notes are on the crystal's structure and ground state.", "Without spin–orbit coupling, a wide gap in r²SCAN+rVV10 of an oxide of Bi is typically within about 10% of the measured edge of absorption.", "With spin–orbit coupling a gap in r²SCAN+rVV10 is usually too narrow, so it needn't be nearer the real one than the gap without."], "structure": {"cell": {"a": 4.479, "b": 12.333, "c": 6.717, "beta": 126.4}, "sites": [["Bi", "4e", 0.195, 0.1465, 0.1725], ["As", "4e", 0.2698, 0.0793, 0.727], ["O", "4e", 0.0474, 0.5736, 0.6963], ["O", "4e", 0.0908, 0.1907, 0.5185], ["O", "4e", 0.3999, 0.6504, 0.494]], "relaxed_in": "r²SCAN+rVV10", "starting_structure": "a calculated one from the Alexandria database"}, "values": {"mean_charges_e": {"Bi": 1.98, "As": 1.74, "O": -1.24}, "mean_basin_volumes_Å3": {"Bi": 19.1, "As": 14.1, "O": 13.8}}, "ground_state": {"method": "r²SCAN+rVV10", "program": "our DFT code", "energy_above_hull_meV_per_atom": 0, "magnetic_order": "none"}, "run_times": {"this_property": ["Our DFT code, r²SCAN+rVV10 single point with Bader charges (20 atoms, 120 k-points): 18 s on 16 vCPUs (AMD EPYC)."]}}